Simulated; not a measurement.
{"formula": "YCuS2", "space_group": "Pnma", "property": "core-level binding energy in X-ray photoemission", "of": {"line": "S 2p3/2"}, "method": {"name": "HSE06 without the valence electrons' spin–orbit coupling, with a core electron taken out of one atom in a supercell of 64 atoms, and the valence electrons relaxed (ΔSCF)", "program": "dft", "known_error": "In our tests without moments, this calculation in HSE06 missed 25 measured lines of B to Ti by 0.45 eV on average, mostly on the low side."}, "notes": ["The hole leaves the supercell charged. The DFT code adds 0.25 eV for its periodic images, with the electrons' permittivity of 6.5 to 7.4 that it gives in r²SCAN.", "Counted from the valence band's top, an energy tells as much of that top as of the atom's charge, and a spectrum that is counted from the Fermi level would lie higher.", "The sites of S are numbered as the structure lists them, and a value without a site is the mean over its atoms.", "The energies are the calculation's own, with no measured line to set their scale. In the supercell, the DFT code's search for a lower state of the electrons was off. Satellites, vibrations and surfaces are left out.", "The remaining notes are on the crystal's structure and ground state.", "r²SCAN puts Cu's and Ag's filled d levels too high, so such a compound's gap is typically 0.6 to 1.1 eV too narrow, and can close."], "values": {"binding_energy_from_the_valence_band_top_eV": 160.52, "binding_energy_from_the_valence_band_top_by_site_eV": {"S1": 160.18, "S2": 160.86}, "counted_from": "the valence band's top"}, "structure": {"cell": {"a": 13.454, "b": 3.946, "c": 6.245}, "sites": [["Y", "4c", 0.1345, 0.25, 0.0023], ["Cu", "4c", 0.4565, 0.25, 0.1218], ["S", "4c", 0.2979, 0.25, 0.2562], ["S", "4c", 0.4612, 0.25, 0.7461]], "relaxed_in": "r²SCAN", "starting_structure": "a measured one from the Crystallography Open Database"}, "ground_state": {"method": "r²SCAN", "program": "dft", "energy_above_hull_meV_per_atom": 0, "magnetic_order": "none"}, "notes_on_the_results": {"notes": ["The same calculation in plain r²SCAN gives a mean of 163.16 eV. Part of that difference is the core's own, and alike in all of the element's crystals."]}, "run_times": {"this_property": ["HSE06 single point (16 atoms, 32 k-points): 19 s on 16 vCPUs (AMD EPYC).", "r²SCAN DFPT permittivity and Born charges with their ground state (16 atoms, 64 k-points, 64-point k-mesh for the density and further k-points of its own for the field's response): 40 s on 16 vCPUs (AMD EPYC).", "pydefect, image-charge correction: 2 s on 4 vCPUs (Intel Xeon).", "HSE06 ΔSCF core-level binding energy from a ground state and a spin-polarised core-hole run, 2 runs (64 atoms, 8 k-points): 46 to 48 min each on 32 vCPUs (Intel Xeon).", "r²SCAN single point (16 atoms, 32 k-points): 12 s on 4 vCPUs (AMD EPYC).", "r²SCAN ΔSCF core-level binding energy from a ground state and a spin-polarised core-hole run, 2 runs (64 atoms, 8 k-points): 1.9 to 2.1 min each on 16 vCPUs (AMD EPYC).", "Together these used 52 vCPU-hours."]}}